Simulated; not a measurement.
{"material": "anatase TiO₂, as a (112) film at −0.5% biaxial strain", "wanted": "its permittivity, soft modes and gap, as a capacitor's dielectric", "series": ["anatase TiO₂, as a (hkl) film at −0.5% biaxial strain: the film's plane changes", "anatase TiO₂, as a (112) film under biaxial strain: the strain changes"], "method": "Plane-wave PAW DFT in VASP 6.6.1 (a patched build, r10), at 0 K and without spin, in a neutral periodic cell, Ti₈O₁₆. It has a cutoff of 600 eV, mostly the GW potentials, a correction for Pulay stress, and 8 k-points, moved a quarter of a step off Γ. The learned potential PET-MAD searched for distortions from 33 shaken starts, and PBEsol relaxed its lowest minimum. Each functional relaxed the atoms and the lattice itself, and went on downhill wherever a vibration at Γ was unstable, alone or with a strain, whose stiffness was taken from the learned potential. So only distortions with this cell's period were tried. The film is a bulk cell with no surfaces, which can stretch and shear out of its plane. Its strain is counted from the stress-free cell's lattice in the same functional, made tetragonal at its own volume, and is positive in tension. Force constants are by central differences: along all 69 directions in PBEsol, and along the soft and polar ones (12 in r²SCAN+rVV10 and 13 in the LDA) in the others, with PBEsol's between the rest. Optical permittivities and Born charges are by perturbation theory, which VASP doesn't have for meta-GGAs. So each permittivity that is labelled r²SCAN+rVV10 has that functional's structure and forces, but PBEsol's optical part and Born charges on that structure. For fields of 1 MV/cm, the atoms are relaxed at fixed strain under the field's forces on their zero-field Born charges, with the symmetry that the field leaves. Gaps are on a finer mesh through Γ. A hybrid's is for the r²SCAN+rVV10 structure, as PBEsol's gap there plus the hybrid's change from it on a coarse mesh. The dielectric-dependent hybrid is PBE0 with its share of exact exchange set to 1 over PBEsol's mean optical permittivity there.", "definitions": "Permittivities are relative and at fixed strain, for one domain with classical ions at 0 K, and have no part from moving walls, hopping defects or carriers. a, b and c are the conventional axes of the ideal anatase structure, as this cell deforms them. Where it shears them, values along a, b and c are along the three perpendicular directions that lie nearest to them. A mean is a third of the trace. A numerical range is for every force constant being 0.1 eV/Å² stiffer or softer, and a permittivity is given as over a value where a direction that carries a dipole is too flat to resolve. The permittivity between two fields is the change in electric displacement over the change in field, each applied to the relaxed cell. An axis's soft mode is the lowest transverse vibration that gives at least a tenth of the ions' permittivity along it, or else the one that gives most. Where several give about a tenth, a slight change in the forces can change which that is. Even with no strain, a film's plane can split equal vibrations, and so their share. A negative frequency is an imaginary one. A polar distortion is one that allows a polarisation which the ions on their ideal sites wouldn't, and may be only a dopant's off-centring. Shifts are from the nearest ideal sites, less the anions' mean shift. Their polarisation has no part from the electrons, and includes that of the atoms that move around a dopant or vacancy, which isn't ferroelectricity. Space groups hold within 0.012 Å, and coordinations are Hoppe's effective ones. A cell's framework is the bonds of the cations on Ti's sites, up to 1.3 times each one's mean length. The cell counts as its phase while it keeps most of the ideal framework's bonds, gains few others, and keeps roughly its shape, so it may be tilted, distorted, or rebuilt around a dopant.", "known_errors": ["Against measurements, where the first method is judged by marks that were set beforehand. In these checks alone, a cell with any polar distortion counts as having a 1/ε of 0, since none of the measured crystals is ferroelectric.", "1/ε of rutile, anatase, SnO₂ and GeO₂ at room temperature, in r²SCAN+rVV10, PBEsol and the LDA: 7 values are off by a mean 27%, 31% and 21%, or with signs −23%, −31% and −19% (mark 20%). That misses.", "1/ε of rutile, titanates and BaZrO₃ under 50 K, in r²SCAN+rVV10, PBEsol and the LDA: 6 values are off by a mean 32%, 49% and 31%, or with signs −27%, −49% and −2.7% (mark 20%). That misses.", "1/ε between undoped oxides or their axes, in r²SCAN+rVV10, PBEsol and the LDA: 20 changes are off by 23%, 24% and 26% of their mean size (mark 50%); the sign is right in 20, 20 and 20 of 20 (mark 80%). That passes. Scored again afterwards, with each polar cell's own permittivity: 20 changes are off by 24%, 26% and 26% of their mean size; the sign is right in 20, 19 and 20 of 20.", "Anatase's soft mode under strain, with no measurement on strained rutile, in r²SCAN+rVV10, PBEsol and the LDA: 3 changes are off by 113%, 121% and 62% of their mean size (mark 50%); the sign is right in 3, 3 and 3 of 3 (mark 100%). That misses.", "SrTiO₃'s permittivity between ±1 MV/cm at room temperature, from a fit that is probably extrapolated, and which of two directions in rutile a field lowers more, in r²SCAN+rVV10, PBEsol and the LDA: 1 value is off by 39%, 54% and 17%, or with signs 39%, 54% and 17% (mark 30%); the sign is right in 1, 1 and 1 of 1 (mark 100%). That misses.", "Undoped oxides' soft modes at room temperature, in r²SCAN+rVV10, PBEsol and the LDA: 11 values are off by a mean 17%, 27% and 15%, or with signs −14%, −27% and −9% (mark 15%). That misses.", "Lattice constants from rutile to RuO₂, IrO₂ and SnO₂, in r²SCAN+rVV10, PBEsol and the LDA: 6 changes are off by 10%, 17% and 16% of their mean size (mark 20%); the sign is right in 6, 6 and 6 of 6 (mark 100%). That passes.", "Undoped oxides' lattice constants at room temperature, in r²SCAN+rVV10, PBEsol and the LDA: 12 values are off by a mean 0.2%, 0.3% and 1.2%, or with signs −0.2%, −0.3% and −1.2% (mark 0.5%). That passes.", "Undoped oxides' optical permittivity, which for the first method is PBEsol's on its structure, in r²SCAN+rVV10, PBEsol and the LDA: 7 values are off by a mean 15%, 16% and 15%, or with signs 15%, 16% and 15% (mark 10%). That misses.", "Undoped oxides' gaps, mostly optical ones, in HSE06, the dielectric-dependent hybrid, r²SCAN+rVV10, PBEsol and the LDA: 18 values are off by a mean 8%, 6%, 29%, 42% and 40%, or with signs −2.6%, 3.0%, −29%, −42% and −40% (mark 10%); 11 changes are off by 38%, 20%, 38%, 48% and 43% of their mean size (mark 50%); the sign is right in 10, 11, 10, 9 and 10 of 11 (mark 80%). That passes.", "A ferroelectric cell's permittivity is that of one frozen domain. So a dopant or strain that makes it more polar can lower it here, and yet raise it at room temperature, by bringing the Curie point nearer. No such permittivity has a check against measurements.", "A finer k-mesh moved a soft mode's force constant by up to 0.1 eV/Å² in rutile, anatase and SrTiO₃, which is about 3% of a permittivity of 100, and 30% of one of 1,000. Equivalent axes can differ by as much. Four cases were repeated whole on finer meshes, which moved their gaps by under 1%.", "In the first 63 repeats in Quantum ESPRESSO, with other potentials, PBEsol's 1/ε differed by a median 3%. Soft crystals differed more: KTaO₃'s permittivity was about 330 here and 2,500 there, and BaO's 109 and 75.", "The learned potential slightly favours polar forms. Of the first 135 cells that were searched again from another seed, two ended lower, by 1 and 4 meV per formula unit. "], "static_permittivity_normal_to_the_film": {"r²SCAN+rVV10": 51.3, "PBEsol": 56.1, "LDA": 48.0}, "static_permittivity_along_a_b_c": {"r²SCAN+rVV10": [56.4, 56.4, 27.4], "PBEsol": [61.7, 61.7, 29.2], "LDA": [52.4, 52.4, 27.2]}, "mean_static_permittivity": {"r²SCAN+rVV10": 46.7, "PBEsol": 50.9, "LDA": 44.0}, "optical_permittivity_along_a_b_c": {"PBEsol on the r²SCAN+rVV10 structure": [6.88, 6.88, 6.28], "PBEsol": [6.86, 6.86, 6.27], "LDA": [6.9, 6.9, 6.28]}, "normal to the film": {"static_permittivity's_numerical_range": {"r²SCAN+rVV10": [50.7, 52.0], "PBEsol": [55.4, 56.9], "LDA": [47.5, 48.6]}, "permittivity_between_fields_of_±1_MV_per_cm": {"r²SCAN+rVV10": 51.2, "PBEsol": 55.8, "LDA": 48.0}, "polarisation_gained_in_each_field_uC_per_cm2": {"r²SCAN+rVV10": [4.44, 4.44], "PBEsol": [4.85, 4.85], "LDA": [4.16, 4.16]}, "energy_stored_in_each_field_J_per_cm3": {"r²SCAN+rVV10": [2.22, 2.22], "PBEsol": [2.42, 2.42], "LDA": [2.08, 2.08]}}, "soft_mode_along_a_b_c_per_cm": {"r²SCAN+rVV10": [240, 240, 343], "PBEsol": [225, 225, 329], "LDA": [240, 240, 349]}, "its_share_of_the_ions'_permittivity": {"r²SCAN+rVV10": [0.42, 0.42, 1.0], "PBEsol": [0.42, 0.42, 1.0], "LDA": [0.39, 0.39, 1.0]}, "the_cell's_lowest_and_highest_optical_vibration_per_cm": {"PBEsol": [70, 811]}, "gap_eV": {"r²SCAN+rVV10": 2.54, "PBEsol": 2.13, "LDA": 2.1, "HSE06": 3.68, "dielectric-dependent hybrid": 3.49}, "dielectric-dependent_hybrid's_share_of_exact_exchange": 0.15, "space_group": {"r²SCAN+rVV10": "C2/c", "PBEsol": "C2/c", "LDA": "C2/c"}, "a_b_c_A": {"r²SCAN+rVV10": [3.772, 3.772, 9.503], "PBEsol": [3.767, 3.767, 9.527], "LDA": [3.74, 3.74, 9.437]}, "angles_deg": {"r²SCAN+rVV10": [89.6, 89.6, 89.5], "PBEsol": [89.6, 89.6, 89.5], "LDA": [89.6, 89.6, 89.5]}, "volume_per_formula_unit_A3": {"r²SCAN+rVV10": 33.8, "PBEsol": 33.8, "LDA": 32.99}, "mean_polar_shift_of_Ti_along_a_b_c_A": {"r²SCAN+rVV10": [0.0, 0.0, 0.0], "PBEsol": [0.0, 0.0, 0.0], "LDA": [0.0, 0.0, 0.0]}, "as_a_film": {"normal_along_a_b_c": [0.62, 0.62, 0.49], "mean_stress_in_the_plane_GPa": {"r²SCAN+rVV10": -1.2, "PBEsol": -1.1, "LDA": -1.1}, "energy_over_the_stress-free_cell_meV_per_formula_unit": {"r²SCAN+rVV10": 1.3, "PBEsol": 1.2, "LDA": 1.1}}, "what_explains_them_in_r²SCAN+rVV10": {"by_element": {"Ti": {"mean_bond_A": 1.943, "shortest_bond_A": 1.926, "coordination": 6.0, "largest_shift_A": 0.01, "mean_PBEsol_born_charge_along_a_b_c_e": [6.57, 6.57, 5.73]}, "O": {"largest_shift_A": 0.01, "mean_PBEsol_born_charge_along_a_b_c_e": [-3.28, -3.28, -2.86]}}, "framework's_bonds": {"ideal": 48, "lost": 0, "new": 0}, "valence_edge": {"over_the_mean_potential_at_the_oxygen_cores_eV": 122.3, "elements'_shares": {"O": 0.97}}, "conduction_edge": {"over_the_mean_potential_at_the_oxygen_cores_eV": 124.83, "elements'_shares": {"Ti": 0.98}}}, "changes": {"from": "anatase TiO₂, as a (112) film at 0% biaxial strain", "1000 over the static permittivity normal to the film": {"r²SCAN+rVV10": -0.4, "PBEsol": -0.4, "LDA": -0.5, "methods_agree_on_the_sign": "too close to tell"}, "1000 over the mean static permittivity": {"r²SCAN+rVV10": 0.5, "PBEsol": 0.5, "LDA": 0.3, "methods_agree_on_the_sign": "too close to tell"}, "the permittivity between fields of ±1 MV/cm normal to the film": {"r²SCAN+rVV10": 1.0, "PBEsol": 1.1, "LDA": 1.2, "methods_agree_on_the_sign": "too close to tell"}, "the gap, in eV": {"r²SCAN+rVV10": -0.01, "PBEsol": -0.01, "LDA": -0.01, "HSE06": -0.01, "dielectric-dependent hybrid": -0.01, "methods_agree_on_the_sign": "too close to tell"}}, "r²SCAN+rVV10_structure": {"cell_A": [[3.788, 3.788, 0.023], [3.756, -3.756, 0.0], [-0.032, -0.032, -9.503]], "fractional_positions": {"Ti": "0.0000 0.4978 0.5000; 0.5000 0.9978 0.5000; 0.2500 0.2522 0.2500; 0.0000 0.9978 0.0000; 0.2500 0.7522 0.7500; 0.7500 0.2522 0.7500; 0.7500 0.7522 0.2500; 0.5000 0.4978 0.0000", "O": "0.0005 0.5016 0.2917; 0.9995 0.5016 0.7083; 0.0005 0.0016 0.7917; 0.5005 0.0016 0.2917; 0.2505 0.2484 0.0417; 0.2495 0.2484 0.4583; 0.4995 0.0016 0.7083; 0.9995 0.0016 0.2083; 0.2505 0.7484 0.5417; 0.2495 0.7484 0.9583; 0.5005 0.5016 0.7917; 0.7505 0.2484 0.5417; 0.7505 0.7484 0.0417; 0.7495 0.7484 0.4583; 0.7495 0.2484 0.9583; 0.4995 0.5016 0.2083"}}, "run_times": ["a search with the learned potential PET-MAD, 2 runs (24 atoms): 56 to 60 s each on 16 vCPUs (AMD EPYC, Intel Xeon).", "PBEsol relaxation in VASP, 4 runs (24 atoms): 149 to 239 s each on 16 vCPUs (AMD EPYC, Intel Xeon).", "PBEsol forces on displaced atoms in VASP, 2 runs (24 atoms): 558 to 860 s each on 16 vCPUs (AMD EPYC).", "r²SCAN+rVV10 relaxation in VASP, 2 runs (24 atoms): 640 to 813 s each on 16 vCPUs (AMD EPYC, Intel Xeon).", "PBEsol permittivity and Born charges by perturbation theory in VASP, 3 runs (24 atoms): 472 to 895 s each on 16 vCPUs (AMD EPYC, Intel Xeon).", "r²SCAN+rVV10 forces on displaced atoms in VASP, 2 runs (24 atoms): 898 to 1,470 s each on 16 vCPUs (AMD EPYC).", "r²SCAN+rVV10 relaxation under constant forces in VASP (24 atoms): 501 s on 16 vCPUs (AMD EPYC).", "r²SCAN+rVV10 levels on a fine mesh in VASP (24 atoms): 672 s on 16 vCPUs (AMD EPYC).", "PBEsol relaxation under constant forces in VASP (24 atoms): 156 s on 16 vCPUs (AMD EPYC).", "PBEsol levels on a fine mesh in VASP, 3 runs (24 atoms): 250 to 278 s each on 16 vCPUs (AMD EPYC).", "LDA relaxation in VASP, 2 runs (24 atoms): 151 to 190 s each on 16 vCPUs (AMD EPYC, Intel Xeon).", "LDA forces on displaced atoms in VASP, 3 runs (24 atoms): 112 to 357 s each on 16 vCPUs (AMD EPYC).", "LDA permittivity and Born charges by perturbation theory in VASP (24 atoms): 816 s on 16 vCPUs (AMD EPYC).", "LDA relaxation under constant forces in VASP (24 atoms): 166 s on 16 vCPUs (AMD EPYC).", "LDA levels on a fine mesh in VASP (24 atoms): 189 s on 16 vCPUs (Intel Xeon).", "HSE06 single point in VASP, 2 runs (24 atoms): 485 to 617 s each on 32 vCPUs (AMD EPYC).", "dielectric-dependent hybrid single point in VASP (24 atoms): 422 s on 32 vCPUs (AMD EPYC)."]}